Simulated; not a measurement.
{"formula": "Sc2NbRu3", "space_group": "Cmmm", "property": "Bader charges", "method": {"name": "r²SCAN, with Bader's analysis of the density", "program": "our DFT code", "known_error": "In our tests on over 100 crystals, our DFT code's and VASP's mean charges of an element differed by 0.01 e in the median, and by about 0.3 e at most, in perchlorates, where our DFT code's match a calculation with all the electrons."}, "notes": ["Sites are numbered by element in the order of the structure's list, and are given only where an element's atoms differ by 0.05 e or more.", "A Bader charge is not an oxidation state: in a salt it's usually smaller, and in an alloy it also counts how the atoms share the space.", "Our own script averages the atoms' charges, and gives any maximum of the density on a bond between two like atoms of a non-metal or metalloid to those atoms.", "Electrons between the atoms, as in an electride, count as an atom's unless the density has a maximum there."], "caution": "The crystal's structure or ground state is in some doubt; see the notes after the results.", "values": {"mean_charges_e": {"Sc": 1.52, "Nb": 1.18, "Ru": -1.4}, "charges_of_unlike_sites_e": {"Ru1": -1.26, "Ru2": -1.48}, "mean_basin_volumes_Å3": {"Sc": 9.8, "Nb": 13.3, "Ru": 21.2}}, "structure": {"cell": {"a": 4.526, "b": 13.469, "c": 3.172}, "sites": [["Sc", "4i", 0, 0.3319, 0], ["Nb", "2a", 0, 0, 0], ["Ru", "2c", 0.5, 0, 0.5], ["Ru", "4j", 0, 0.1587, 0.5]], "relaxed_in": "r²SCAN", "starting_structure": "a calculated one from the Alexandria database"}, "ground_state": {"method": "r²SCAN", "program": "our DFT code", "energy_above_hull_meV_per_atom": 7, "magnetic_order": "none"}, "notes_on_the_results": {"notes": ["The remaining notes are on the crystal's structure and ground state.", "The crystal lies 7 meV per atom above another structure of this formula, one built by analogy with a form of Sc₂NbOs₃, in space group Cmmm too but with its atoms arranged differently."]}, "run_times": {"this_property": ["Our DFT code, r²SCAN single point with Bader charges (6 atoms, 936 k-points): 25 s on 4 vCPUs (AMD EPYC)."]}}